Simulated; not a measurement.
{"formula": "C8H16Ba2O14", "space_group": "P-1", "property": "large polarons", "method": {"name": "r²SCAN+rVV10, by Fröhlich's model and Feynman's solution of it, from the band masses, the Born charges and the vibrations at Γ, with the response to a field in r²SCAN", "program": "dft", "known_error": "In our tests on six simple semiconductors and halides, the electrons' coupling lay within 20% of the value that follows from measurements in five (listed by Devreese, arXiv:cond-mat/0004497) and was half of it in CuCl (whose measured phonon we took from memory), and holes, edges of d or f bands and compounds of Pb, Bi or Po weren't tested."}, "notes": ["Masses are in electron masses, at the polar phonons' energy from each band edge, and α is the Fröhlich coupling. The model leaves out short-range forces, which can trap a carrier whatever its α.", "Here k is in the reciprocal vectors of the cell that is given.", "The remaining notes are on the crystal's structure and ground state.", "The gap in r²SCAN+rVV10 is typically 20 to 30% too narrow, by our tests."], "values": {"electron_frohlich_coupling": 11.7, "electron_polaron_binding_meV": null, "electron_polaron_mass_m_e": null, "hole_frohlich_coupling": 8.78, "hole_polaron_binding_meV": null, "hole_polaron_mass_m_e": null, "mean_longitudinal_polar_phonon_meV": 45}, "structure": {"cell": {"a": 6.256, "b": 7.873, "c": 8.888, "alpha": 104.29, "beta": 103.46, "gamma": 106.18}, "sites": [["Ba", "2i", 0.1492, 0.2654, 0.4223], ["H", "2i", 0.1867, 0.7239, 0.9758], ["H", "2i", 0.1842, 0.145, 0.8334], ["H", "2i", 0.2215, 0.3791, 0.0557], ["H", "2i", 0.2353, 0.0638, 0.9746], ["H", "2i", 0.2734, 0.8965, 0.4221], ["H", "2i", 0.3704, 0.0398, 0.6004], ["H", "2i", 0.3884, 0.0173, 0.2026], ["H", "2i", 0.4497, 0.7764, 0.7615], ["C", "2i", 0.1107, 0.5715, 0.9376], ["C", "2i", 0.1605, 0.4967, 0.081], ["C", "2i", 0.1678, 0.4879, 0.7864], ["C", "2i", 0.3185, 0.6394, 0.2459], ["O", "2i", 0.1648, 0.027, 0.856], ["O", "2i", 0.1736, 0.5782, 0.6853], ["O", "2i", 0.1979, 0.334, 0.7606], ["O", "2i", 0.2232, 0.9589, 0.51], ["O", "2i", 0.3718, 0.8117, 0.2611], ["O", "2i", 0.3857, 0.1403, 0.2016], ["O", "2i", 0.3797, 0.5809, 0.3624]], "relaxed_in": "r²SCAN+rVV10", "starting_structure": "a measured one from the Crystallography Open Database"}, "ground_state": {"method": "r²SCAN+rVV10", "program": "dft", "energy_above_hull_meV_per_atom": 88, "magnetic_order": "none"}, "notes_on_the_results": {"notes": ["ε∞ is 2.53 and ε₀ is 5.09, and 1/ε∞ − 1/ε₀, as a mean over directions, is 0.199. The longitudinal polar modes that screen most lie between 14 and 198 meV. One mean stands for them only roughly.", "Electrons, at the zone-boundary point k = (−0.5, 0.5, 0.5): the conductivity mass is 8.4, and α uses ⟨√m⟩² = 8.7. Summed over the polar modes, α is 11.66, and with a mean phonon of 45 meV the length √(ħ/2mω) is 3.1 Å. The polaron is bound by 772 meV, and its mass is 3300. With the band's anisotropy, the coupling adds to the polaron's mass, to first order, as α = 16.05 would in a round band. By direction and band, the masses run from about 2.6 to 24 or more, so one mass stands for them only roughly. The polaron's binding and mass count as no value, since so strongly coupled a carrier may well trap itself and hop, which a large polaron's model doesn't describe. Many carriers would lie further from the edge than the band was followed, so the conductivity mass and the polaron's mass are rough.", "Holes, at the zone-boundary point k = (−0.5, 0.5, 0.5): the conductivity mass is 4.3, and α uses ⟨√m⟩² = 5.2. Summed over the polar modes, α is 8.78, and with a mean phonon of 46 meV the length √(ħ/2mω) is 4.0 Å. The polaron is bound by 506 meV, and its mass is 450. With the band's anisotropy, the coupling adds to the polaron's mass, to first order, as α = 11.66 would in a round band. By direction and band, the masses run from about 1.9 to 44 or more, so one mass stands for them only roughly. The polaron's binding and mass count as no value, since so strongly coupled a carrier may well trap itself and hop, which a large polaron's model doesn't describe. Many carriers would lie further from the edge than the band was followed, so the conductivity mass and the polaron's mass are rough.", "Each band within 0.12 eV of an edge is calculated out to 0.4 Å⁻¹ from it, and interpolated smoothly between the calculated directions. The conductivity mass is from the carriers' mean squared speed in those bands, by Boltzmann's weights. Their kT is set to two fifths of the phonons' energy, so that a parabolic band's current would be carried at that energy.", "For the coupling and the range of masses, a band is taken as a parabola in each direction, which understates α and the polaron's mass where it flattens further out. Where it doesn't reach the phonons' energy, the parabola is fitted where it comes nearest to that, and is rough. In the coupling, a split-off band counts by its Boltzmann factor at 300 K, or is left out if it's over 0.04 eV away and flat in some direction. A polaron's mass is the conductivity mass times the factor that Feynman's whole solution gives for the ellipsoid that best fits its band."]}, "run_times": {"this_property": ["r²SCAN+rVV10 finite-difference Γ-point phonons with their ground state (40 atoms, 36 k-points): 21 min on 16 vCPUs (Intel Xeon).", "r²SCAN DFPT permittivity and Born charges with their ground state (40 atoms, 36 k-points, further k-points of its own for the field's response): 32 s on 16 vCPUs (Intel Xeon).", "r²SCAN+rVV10 single point with band energies (40 atoms, 36 k-points, bands at 189 k-points): 34 s on 16 vCPUs (Intel Xeon).", "Together these used 5.9 vCPU-hours."]}}